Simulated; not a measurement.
{"formula": "Ba4SrAu2O8", "space_group": "I4/mmm", "property": "Bader charges", "method": {"name": "r²SCAN, with Bader's analysis of the density", "program": "our DFT code", "known_error": "In our tests on over 100 crystals, our DFT code's and VASP's mean charges of an element differed by 0.01 e in the median, and by about 0.3 e at most, in perchlorates, where our DFT code's match a calculation with all the electrons."}, "notes": ["A Bader charge is not an oxidation state: in a salt it's usually smaller, and in an alloy it also counts how the atoms share the space.", "Our own script averages the atoms' charges, and gives any maximum of the density on a bond between two like atoms of a non-metal or metalloid to those atoms.", "The values leave out spin–orbit coupling.", "The remaining notes are on the crystal's structure and ground state.", "In our tests on compounds of Rh, Ir, Pd, Pt or Au with oxygen or a halogen, the gap in r²SCAN was typically 30 to 50% narrower than HSE06's, which may itself be too wide."], "structure": {"cell": {"a": 8.555, "c": 6.987}, "sites": [["Ba", "8h", 0.2773, 0.2773, 0], ["Sr", "2a", 0, 0, 0], ["Au", "4d", 0, 0.5, 0.25], ["O", "16n", 0, 0.2614, 0.231]], "relaxed_in": "r²SCAN", "starting_structure": "a calculated one, made by putting other elements into a structure from the Materials Project or the Crystallography Open Database and relaxing it with the learned potential PET-OMat"}, "values": {"mean_charges_e": {"Ba": 1.54, "Sr": 1.64, "Au": 0.95, "O": -1.21}, "mean_basin_volumes_Å3": {"Ba": 22.4, "Sr": 17.3, "Au": 17.8, "O": 14.1}}, "ground_state": {"method": "r²SCAN", "program": "our DFT code", "energy_above_hull_meV_per_atom": 37, "magnetic_order": "none"}, "run_times": {"this_property": ["Our DFT code, r²SCAN single point with Bader charges (15 atoms, 144 k-points): 13 s on 4 vCPUs (AMD EPYC)."]}}